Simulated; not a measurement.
{"formula": "CoRuTe4", "space_group": "P2_1/c", "property": "plasma frequency and Fermi velocity", "method": {"name": "r²SCAN", "program": "The DFT code and BoltzTraP2 26.3.1", "known_error": "In our tests on 28 metals, its plasma frequencies missed the measured ones by 13% in the median and were mostly too high, most of all in the magnets Fe and FeSn, at 1.7 and 2.6 times the measured."}, "notes": ["BoltzTraP2 interpolated the bands from 4222 irreducible k-points. The sums over the Fermi surface are at 300 K, without spin–orbit coupling. The plasma frequency is Drude's, unscreened. All electrons are taken to have one mean free path λ, which isn't calculated. Correlations that make electrons heavier are left out.", "These are the figures of the magnetic order that is given, and can change much with that order.", "The remaining notes are on the crystal's structure and ground state.", "r²SCAN can give a metal moments that are too large, or that the real one lacks, and can choose the wrong order."], "values": {"plasma_frequency_eV": 1.9, "rms_fermi_velocity_1e5_m_per_s": 3.08, "resistivity_times_mean_free_path_1e-16_ohm_m2": 45.2, "lowest_plasma_frequency_eV": 1.54, "highest_plasma_frequency_eV": 2.14, "resistivity_times_mean_free_path_along_best_axis_1e-16_ohm_m2": 37.1, "resistivity_times_mean_free_path_along_worst_axis_1e-16_ohm_m2": 68.8, "spin_polarisation_of_current_percent": 74}, "structure": {"cell": {"a": 6.398, "b": 6.441, "c": 6.429, "beta": 90.25}, "sites": [["Co", "2a", 0, 0, 0], ["Ru", "2d", 0.5, 0, 0.5], ["Te", "4e", 0.1269, 0.1291, 0.627], ["Te", "4e", 0.3714, 0.627, 0.627]], "relaxed_in": "r²SCAN", "starting_structure": "a calculated one, made by putting other elements into a structure from the Materials Project or the Crystallography Open Database and relaxing it with the learned potential PET-OMat"}, "ground_state": {"method": "r²SCAN", "program": "dft", "energy_above_hull_meV_per_atom": 37, "magnetic_order": "ferromagnetic"}, "notes_on_the_results": {"notes": ["The plasma frequency is 2.14 eV along b, 1.98 at 10° from c and 1.54 at 10° from the normal to the bc plane, with a root mean square of 1.90.", "The resistivity times λ is 37.1 × 10⁻¹⁶ Ω m² along b, 40.3 at 9° from c and 68.8 at 9° from the normal to the bc plane, with a harmonic mean of 45.2.", "The mean plasma frequency is 1.78 eV for the majority spin and 0.68 eV for the minority spin, which add in squares. In these sums the two spins have 0.31 and 0.02 states per eV and atom, with root-mean-square velocities of 2.95 and 4.98 × 10⁵ m/s. With one relaxation time, the current's spin polarisation is 74%, in favour of the majority spin."]}, "run_times": {"this_property": ["r²SCAN single point with band energies, 17 runs (12 atoms, 320 k-points, spin-polarised): from 20 s (bands at 78 k-points) to 2.5 min (bands at 528 k-points) on 16 vCPUs, summing to 26 min.", "BoltzTraP2, band interpolation and Boltzmann transport, 4 runs (12 atoms, 5 bands): from 2 s (78 irreducible k-points) to 15 s (1,583 irreducible k-points) on 4 vCPUs (AMD EPYC), summing to 25 s.", "BoltzTraP2, band interpolation and Boltzmann transport (12 atoms, 5 bands, 4,222 irreducible k-points): 35 s on 32 vCPUs (AMD EPYC).", "Together these used 7.4 vCPU-hours."]}}